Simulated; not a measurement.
{"formula": "Mg2TiGeN4", "space_group": "Pmn2_1", "property": "effective masses", "method": {"name": "r²SCAN without spin–orbit coupling or phonons, as the bare bands' conductivity masses, averaged over each edge's carriers at 300 K", "program": "The DFT code and BoltzTraP2 26.3.1", "known_error": "In our tests against HSE06 with spin–orbit coupling, r²SCAN's mean masses were 8% off for the electrons of 12 semiconductors and 13% off for the holes of nine, which were mostly too light."}, "notes": ["A carrier's mass is the harmonic mean over directions.", "The distance to the next band is the least at one k-point, among the states within 0.1 eV of the edge.", "Coordinates of k are in the reciprocal axes of the conventional cell.", "The remaining notes are on the crystal's structure and ground state.", "The gap in r²SCAN is typically 20 to 30% too narrow, by our tests."], "structure": {"cell": {"a": 6.505, "b": 5.762, "c": 5.15}, "sites": [["Mg", "4b", 0.2491, 0.1693, 0], ["Ti", "2a", 0, 0.3417, 0.4941], ["Ge", "2a", 0, 0.6644, 0.991], ["N", "2a", 0, 0.3636, 0.1252], ["N", "2a", 0, 0.6479, 0.6289], ["N", "4b", 0.2439, 0.8161, 0.0894]], "relaxed_in": "r²SCAN", "starting_structure": "a calculated one from the Alexandria database"}, "values": {"electron_mass_mₑ": 1.4, "electron_masses_by_direction_mₑ": {"along a": 0.83, "along c": 1.5, "along b": 3.0}, "electron_density_of_states_mass_mₑ": 1.6, "effective_density_of_conduction_states_at_300_K_per_cm3": 5.3e+19, "conduction_bottom_at": "zone-boundary point k = (0, 0.5, 0)", "distance_to_the_next_conduction_band_eV": 0.39, "hole_mass_mₑ": 1.7, "hole_masses_by_direction_mₑ": {"along c": 1.2, "along a": 1.9, "along b": 2.7}, "hole_density_of_states_mass_mₑ": 2.8, "effective_density_of_valence_states_at_300_K_per_cm3": 1.1e+20, "valence_top_at": "near k = (0, 0.04, 0.44)", "distance_to_the_next_valence_band_eV": 0.0}, "ground_state": {"method": "r²SCAN", "program": "dft", "energy_above_hull_meV_per_atom": 80, "magnetic_order": "none"}, "run_times": {"this_property": ["r²SCAN single point with band energies, 2 runs (16 atoms, 48 k-points): 10 s (bands at 1 k-point) and 25 s (bands at 63 k-points) on 4 vCPUs (AMD EPYC).", "r²SCAN single point with band energies, 5 runs (16 atoms, 48 k-points): from 10 s (bands at 120 k-points) to 20 s (bands at 320 k-points) on 16 vCPUs (AMD EPYC), summing to 79 s.", "BoltzTraP2, band interpolation and Boltzmann transport (16 atoms, 6 bands, 671 irreducible k-points): 28 s on 4 vCPUs (AMD EPYC).", "Together these used 25 vCPU-minutes."]}}